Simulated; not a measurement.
{"material": "β-Al₁.₂₅Ga₀.₇₅O₃/β-Al₀.₅Ga₁.₅O₃ on β-Al₁.₂₅Ga₀.₇₅O₃(001)", "family": "junctions of β-Ga₂O₃'s alloys", "design": {"substrate": "beta-Al1.25Ga0.75O3", "face": "001", "first": "beta-Al1.25Ga0.75O3", "second": "beta-Al0.5Ga1.5O3"}, "junction": "β-Al₁.₂₅Ga₀.₇₅O₃/β-Al₀.₅Ga₁.₅O₃ on β-Al₁.₂₅Ga₀.₇₅O₃(001)", "structure": "β-gallia", "substrate": "β-Al₁.₂₅Ga₀.₇₅O₃", "face": "(001)", "method": {"program": "dft", "version": "0.2.0 for most permittivities and relaxations of superlattices", "settings": "PAW at 520 eV. Each layer is relaxed in r²SCAN as a strained bulk crystal. Its band edges are those of a dielectric-dependent hybrid, which is PBE0 with its share of exact exchange set once to the inverse of the layer's electronic permittivity in r²SCAN. r²SCAN adds the shifts from a finer k-mesh and from spin–orbit coupling. The potentials at the atoms of an r²SCAN superlattice line up the two layers, whose middles are held while the interfaces relax, and the barriers are the mean of its two interfaces'."}, "check_against_measurements": {"summary": "The barrier for electrons was compared with 10 measured junctions of β-(Al,Ga)₂O₃ on β-Ga₂O₃ (Bhuiyan et al., 2020, 2021 and 2023; Wakabayashi et al., 2018), each a valence offset from photoemission plus measured gaps, with up to 52% Al, which was rounded to eighths. Its mean error was 0.07 eV in a value and 0.12 eV in a change between two junctions, but nine of the ten come from one laboratory and are uncertain by 0.15 to 0.2 eV, and four are on (100), which isn't offered here since its calculated value depends by up to 0.2 eV on where the alloy's cell is cut. The barrier for holes, on which the type of alignment rests, failed its check, and the face's effect, alloys with In or more Al, other substrates and the gaps are unchecked.", "properties": {"barrier for electrons": {"bar": "met", "least_change_taken_as_resolved": "0.2 eV"}}, "failed": {"barrier for holes": "an error in a change of 0.133 eV, against a bar of 0.06 and 0.125 for predicting no change"}}, "warnings": "An alloy is one small ordered cell, the interfaces are undoped, and the atoms don't vibrate. Whether a layer could be grown, or would relax its strain, separate or take another structure, is untested.", "definitions": "The barrier for electrons is the second layer's conduction edge less the first's, and that for holes is the first's valence edge less the second's. Of the four methods, the last is the result, and the only one that the check against measurements speaks of. The substrate only sets the lattice in the plane. Strain is positive under tension, against a lattice that in an alloy is interpolated linearly between calculated ones.", "barriers_from_the_first_layer_into_the_second_eV": {"r²SCAN": {"electrons": -0.744, "holes": 0.051}, "HSE06": {"electrons": -0.712, "holes": 0.011}, "dielectric-dependent hybrid": {"electrons": -0.817, "holes": -0.182}, "that hybrid with spin–orbit coupling": {"electrons": -0.817, "holes": -0.182}}, "calculated_alignment": "straddling (type I)", "layers": [{"material": "β-Al₁.₂₅Ga₀.₇₅O₃", "is_an_ordered_model_of_an_alloy": true, "strains_along_the_cell_vectors_in_the_plane_percent": [0.0, 0.0], "principal_strains_in_the_plane_percent": [0.0, 0.0], "strain_along_the_growth_percent": -0.11, "mean_bonds_A": {"Al–O": 1.93, "Al–O in tetrahedra": 1.783, "Ga–O in tetrahedra": 1.836}, "electronic_permittivity_r2scan": 3.25, "share_of_exact_exchange": 0.308, "orbitals_of_the_edges_r2scan": {"valence": {"O 2p": 0.981, "Al 3p": 0.006, "Ga 4p": 0.006}, "conduction": {"O 2s": 0.308, "O 2p": 0.065, "Al 3s": 0.233, "Al 3p": 0.005, "Ga 4s": 0.38, "Ga 4p": 0.009}}, "gap_eV": {"r²SCAN": 4.203, "HSE06": 5.343, "dielectric-dependent hybrid": 6.701, "that hybrid with spin–orbit coupling": 6.701}, "structure_before_relaxing_A": {"symbols": ["O", "O", "O", "O", "O", "O", "O", "O", "O", "O", "O", "O", "Al", "Al", "Al", "Al", "Al", "Ga", "Ga", "Ga"], "cell": [[11.975, 0.0, 0.0], [0.0, 2.958, 0.0], [-1.372585, 0.0, 5.521966]], "positions": [[1.824891, 0.0, 0.607416], [7.812391, 1.479, 0.607416], [5.586846, 0.0, 1.419145], [11.574346, 1.479, 1.419145], [9.303506, 0.0, 2.413099], [3.316006, 1.479, 2.413099], [1.29891, 0.0, 3.108867], [7.28641, 1.479, 3.108867], [5.01557, 0.0, 4.102821], [-0.97193, 1.479, 4.102821], [8.777525, 0.0, 4.91455], [2.790025, 1.479, 4.91455], [7.472508, 0.0, 1.733897], [1.485008, 1.479, 1.733897], [3.129907, 0.0, 3.788069], [9.117407, 1.479, 3.788069], [10.61587, 0.0, 1.132003], [4.62837, 1.479, 1.132003], [-0.013455, 0.0, 4.389963], [5.974045, 1.479, 4.389963]]}, "structure_after_relaxing_A": {"symbols": ["O", "O", "O", "O", "O", "O", "O", "O", "O", "O", "O", "O", "Al", "Al", "Al", "Al", "Al", "Ga", "Ga", "Ga"], "cell": [[11.975, 0.0, 0.0], [0.0, 2.958, 0.0], [-1.40248, 0.0, 5.516134]], "positions": [[1.77551, 0.0, 0.654112], [7.805622, 1.479, 0.640788], [5.653427, 0.0, 1.434917], [11.550552, 1.479, 1.408937], [9.306945, -0.0, 2.388745], [3.261224, 1.479, 2.412826], [1.291428, -0.0, 3.087577], [7.324109, 1.479, 3.107372], [4.928849, -0.0, 4.078783], [-1.04264, 1.479, 4.078169], [8.811612, 0.0, 4.920395], [2.761918, 1.479, 4.868961], [7.490085, 0.0, 1.754527], [1.427447, 1.479, 1.753125], [3.104338, -0.0, 3.74991], [9.116916, 1.479, 3.78177], [10.609317, -0.0, 1.13047], [4.616356, 1.479, 1.125934], [-0.029895, 0.0, 4.397177], [5.962082, 1.479, 4.386839]]}}, {"material": "β-Al₀.₅Ga₁.₅O₃", "is_an_ordered_model_of_an_alloy": true, "strains_along_the_cell_vectors_in_the_plane_percent": [-1.38, -1.63], "principal_strains_in_the_plane_percent": [-1.63, -1.38], "strain_along_the_growth_percent": 0.89, "mean_bonds_A": {"Al–O": 1.926, "Ga–O": 1.976, "Ga–O in tetrahedra": 1.836}, "electronic_permittivity_r2scan": 3.54, "share_of_exact_exchange": 0.282, "orbitals_of_the_edges_r2scan": {"valence": {"O 2p": 0.984, "Ga 4p": 0.005, "Ga 3d": 0.006}, "conduction": {"O 2s": 0.31, "O 2p": 0.048, "Al 3s": 0.071, "Ga 4s": 0.553, "Ga 4p": 0.018}}, "gap_eV": {"r²SCAN": 3.509, "HSE06": 4.642, "dielectric-dependent hybrid": 5.702, "that hybrid with spin–orbit coupling": 5.703}, "structure_before_relaxing_A": {"symbols": ["O", "O", "O", "O", "O", "O", "O", "O", "O", "O", "O", "O", "Al", "Ga", "Al", "Ga", "Ga", "Ga", "Ga", "Ga"], "cell": [[11.975, 0.0, 0.0], [0.0, 2.958, 0.0], [-1.393627, 0.0, 5.644058]], "positions": [[1.822576, 0.0, 0.620846], [7.810076, 1.479, 0.620846], [5.581438, 0.0, 1.450523], [11.568938, 1.479, 1.450523], [9.29431, 0.0, 2.466453], [3.30681, 1.479, 2.466453], [1.287063, 0.0, 3.177605], [7.274563, 1.479, 3.177605], [4.999935, 0.0, 4.193535], [-0.987565, 1.479, 4.193535], [8.758797, 0.0, 5.023212], [2.771297, 1.479, 5.023212], [7.465901, 0.0, 1.772234], [1.478401, 1.479, 1.772234], [3.115472, 0.0, 3.871824], [9.102972, 1.479, 3.871824], [10.611556, 0.0, 1.157032], [4.624056, 1.479, 1.157032], [-0.030184, 0.0, 4.487026], [5.957316, 1.479, 4.487026]]}, "structure_after_relaxing_A": {"symbols": ["O", "O", "O", "O", "O", "O", "O", "O", "O", "O", "O", "O", "Al", "Ga", "Al", "Ga", "Ga", "Ga", "Ga", "Ga"], "cell": [[11.975, 0.0, 0.0], [0.0, 2.958, 0.0], [-1.39068, 0.0, 5.642906]], "positions": [[1.893735, -0.0, 0.633996], [7.789827, 1.479, 0.664107], [5.620267, 0.0, 1.433682], [11.576817, 1.479, 1.439017], [9.240644, 0.0, 2.439275], [3.349538, 1.479, 2.52068], [1.343677, -0.0, 3.203631], [7.234782, 1.479, 3.122227], [4.964054, -0.0, 4.209224], [-0.992496, 1.479, 4.203889], [8.690586, 0.0, 5.00891], [2.794494, 1.479, 4.978799], [7.42365, 0.0, 1.781502], [1.487961, 1.479, 1.806727], [3.16067, -0.0, 3.861404], [9.096359, 1.479, 3.836179], [10.553419, 0.0, 1.130171], [4.596659, 1.479, 1.12481], [0.030902, -0.0, 4.512736], [5.987662, 1.479, 4.518097]]}}], "superlattice": {"thicknesses_A": {"β-Al₀.₅Ga₁.₅O₃": 14.1, "β-Al₁.₂₅Ga₀.₇₅O₃": 13.8}, "atoms_held": [1, 4, 7, 10, 13, 16, 19, 21, 23, 25, 26, 28, 31, 34, 37, 39, 41, 44, 46, 48, 51, 53, 54, 56, 58, 60, 63, 66, 69, 72, 75, 78, 80, 82, 85, 88, 91, 93, 95, 98], "structure_before_relaxing_A": {"symbols": ["O", "O", "O", "O", "O", "O", "O", "O", "O", "O", "O", "O", "O", "O", "O", "O", "O", "O", "O", "O", "O", "O", "O", "O", "O", "O", "O", "O", "O", "O", "Al", "Al", "Al", "Ga", "Ga", "Ga", "Al", "Al", "Ga", "Ga", "Ga", "Ga", "Ga", "Ga", "Ga", "Ga", "Ga", "Ga", "Ga", "Ga", "O", "O", "O", "O", "O", "O", "O", "O", "O", "O", "O", "O", "O", "O", "O", "O", "O", "O", "O", "O", "O", "O", "O", "O", "O", "O", "O", "O", "O", "O", "Al", "Al", "Al", "Al", "Al", "Al", "Al", "Al", "Al", "Al", "Al", "Al", "Ga", "Ga", "Ga", "Ga", "Ga", "Ga", "Ga", "Ga"], "cell": [[11.975, 0.0, 0.0], [0.0, 2.958, 0.0], [4.9921, 0.0, 27.8976]], "positions": [[1.893735, 0.0, 0.633996], [12.478055, 0.0, 6.276902], [11.087375, 0.0, 11.919808], [7.789827, 1.479, 0.664107], [6.399147, 1.479, 6.307013], [5.008467, 1.479, 11.949919], [5.620267, 0.0, 1.433682], [4.229587, 0.0, 7.076588], [2.838907, 0.0, 12.719494], [11.576817, 1.479, 1.439017], [10.186137, 1.479, 7.081923], [8.795457, 1.479, 12.724829], [9.240644, 0.0, 2.439275], [7.849964, 0.0, 8.082181], [6.459284, 0.0, 13.725087], [3.349538, 1.479, 2.52068], [1.958858, 1.479, 8.163586], [12.543178, 1.479, 13.806492], [1.343677, 0.0, 3.203631], [11.927997, 0.0, 8.846537], [7.234782, 1.479, 3.122227], [5.844102, 1.479, 8.765133], [4.964054, 0.0, 4.209224], [3.573374, 0.0, 9.85213], [10.982504, 1.479, 4.203889], [9.591824, 1.479, 9.846795], [8.690586, 0.0, 5.00891], [7.299906, 0.0, 10.651816], [2.794494, 1.479, 4.978799], [13.378814, 1.479, 10.621705], [7.42365, 0.0, 1.781502], [6.03297, 0.0, 7.424408], [4.64229, 0.0, 13.067314], [1.487961, 1.479, 1.806727], [12.072281, 1.479, 7.449633], [10.681601, 1.479, 13.092539], [3.16067, 0.0, 3.861404], [1.76999, 0.0, 9.50431], [9.096359, 1.479, 3.836179], [7.705679, 1.479, 9.479085], [10.553419, 0.0, 1.130171], [9.162739, 0.0, 6.773077], [7.772059, 0.0, 12.415983], [4.596659, 1.479, 1.12481], [3.205979, 1.479, 6.767716], [13.790299, 1.479, 12.410622], [12.005902, 0.0, 4.512736], [10.615222, 0.0, 10.155642], [5.987662, 1.479, 4.518097], [4.596982, 1.479, 10.161003], [9.57257, 0.0, 17.519444], [8.17009, 0.0, 23.035578], [3.627682, 1.479, 17.50612], [14.200202, 1.479, 23.022254], [13.450487, 0.0, 18.300249], [12.048007, 0.0, 23.816383], [7.372612, 1.479, 18.274269], [5.970132, 1.479, 23.790403], [5.129005, 0.0, 19.254077], [15.701525, 0.0, 24.770211], [11.058284, 1.479, 19.278158], [9.655804, 1.479, 24.794292], [10.490968, 0.0, 14.436775], [9.088488, 0.0, 19.952909], [7.686008, 0.0, 25.469043], [4.548649, 1.479, 14.45657], [15.121169, 1.479, 19.972704], [13.718689, 1.479, 25.488838], [14.128389, 0.0, 15.427981], [12.725909, 0.0, 20.944115], [11.323429, 0.0, 26.460249], [8.1569, 1.479, 15.427367], [6.75442, 1.479, 20.943501], [5.35194, 1.479, 26.459635], [6.036152, 0.0, 16.269593], [4.633672, 0.0, 21.785727], [15.206192, 0.0, 27.301861], [11.961458, 1.479, 16.218159], [10.558978, 1.479, 21.734293], [9.156498, 1.479, 27.250427], [15.287145, 0.0, 18.619859], [13.884665, 0.0, 24.135993], [9.224507, 1.479, 18.618457], [7.822027, 1.479, 24.134591], [12.303878, 0.0, 15.099108], [10.901398, 0.0, 20.615242], [9.498918, 0.0, 26.131376], [6.341456, 1.479, 15.130968], [4.938976, 1.479, 20.647102], [15.511496, 1.479, 26.163236], [6.431377, 0.0, 17.995802], [5.028897, 0.0, 23.511936], [12.413416, 1.479, 17.991266], [11.010936, 1.479, 23.5074], [9.169645, 0.0, 15.746375], [7.767165, 0.0, 21.262509], [6.364685, 0.0, 26.778643], [3.186622, 1.479, 15.736037], [13.759142, 1.479, 21.252171], [12.356662, 1.479, 26.768305]]}, "structure_after_relaxing_A": {"symbols": ["O", "O", "O", "O", "O", "O", "O", "O", "O", "O", "O", "O", "O", "O", "O", "O", "O", "O", "O", "O", "O", "O", "O", "O", "O", "O", "O", "O", "O", "O", "Al", "Al", "Al", "Ga", "Ga", "Ga", "Al", "Al", "Ga", "Ga", "Ga", "Ga", "Ga", "Ga", "Ga", "Ga", "Ga", "Ga", "Ga", "Ga", "O", "O", "O", "O", "O", "O", "O", "O", "O", "O", "O", "O", "O", "O", "O", "O", "O", "O", "O", "O", "O", "O", "O", "O", "O", "O", "O", "O", "O", "O", "Al", "Al", "Al", "Al", "Al", "Al", "Al", "Al", "Al", "Al", "Al", "Al", "Ga", "Ga", "Ga", "Ga", "Ga", "Ga", "Ga", "Ga"], "cell": [[11.975, 0.0, 0.0], [0.0, 2.958, 0.0], [4.9921, 0.0, 27.8976]], "positions": [[1.884673, 0.0, 0.642704], [12.478055, 0.0, 6.276902], [11.085553, 0.0, 11.904519], [7.800761, 1.479, 0.671697], [6.399147, 1.479, 6.307013], [5.027261, 1.479, 11.95703], [5.628669, 0.0, 1.436734], [4.229587, 0.0, 7.076588], [2.866074, 0.0, 12.733703], [11.569925, 1.479, 1.458844], [10.186137, 1.479, 7.081923], [8.783003, 1.479, 12.689786], [9.244572, 0.0, 2.436657], [7.849964, 0.0, 8.082181], [6.463116, 0.0, 13.770948], [3.347551, 1.479, 2.526591], [1.958858, 1.479, 8.163586], [12.532497, 1.479, 13.773985], [1.345215, 0.0, 3.208951], [11.927997, 0.0, 8.846537], [7.237438, 1.479, 3.124821], [5.844102, 1.479, 8.765133], [4.964859, 0.0, 4.206066], [3.573374, 0.0, 9.85213], [10.98284, 1.479, 4.21047], [9.591824, 1.479, 9.846795], [8.690586, 0.0, 5.00891], [7.289053, 0.0, 10.650687], [2.794494, 1.479, 4.978799], [13.389763, 1.479, 10.624352], [7.430715, 0.0, 1.793446], [6.03297, 0.0, 7.424408], [4.677921, 0.0, 13.080057], [1.480288, 1.479, 1.814806], [12.072281, 1.479, 7.449633], [10.663657, 1.479, 13.06341], [3.159337, 0.0, 3.865895], [1.76999, 0.0, 9.50431], [9.102357, 1.479, 3.837175], [7.705679, 1.479, 9.479085], [10.554023, 0.0, 1.115548], [9.162739, 0.0, 6.773077], [7.745534, 0.0, 12.42533], [4.600058, 1.479, 1.145273], [3.205979, 1.479, 6.767716], [13.810648, 1.479, 12.408811], [12.005902, 0.0, 4.512736], [10.609951, 0.0, 10.147601], [5.987662, 1.479, 4.518097], [4.601274, 1.479, 10.165073], [9.560111, 0.0, 17.510973], [8.17009, 0.0, 23.035578], [3.631726, 1.479, 17.511659], [14.200202, 1.479, 23.022254], [13.450487, 0.0, 18.300249], [12.042926, 0.0, 23.808668], [7.372612, 1.479, 18.274269], [5.966836, 1.479, 23.803827], [5.129005, 0.0, 19.254077], [15.702039, 0.0, 24.761489], [11.058284, 1.479, 19.278158], [9.659109, 1.479, 24.800101], [10.513841, 0.0, 14.462055], [9.088488, 0.0, 19.952909], [7.685985, 0.0, 25.473581], [4.518229, 1.479, 14.440927], [15.121169, 1.479, 19.972704], [13.706569, 1.479, 25.46958], [14.140988, 0.0, 15.440818], [12.725909, 0.0, 20.944115], [11.33933, 0.0, 26.467328], [8.141314, 1.479, 15.394318], [6.75442, 1.479, 20.943501], [5.340335, 1.479, 26.498735], [6.018736, 0.0, 16.276834], [4.633672, 0.0, 21.785727], [15.150591, 0.0, 27.231197], [11.977246, 1.479, 16.218934], [10.558978, 1.479, 21.734293], [9.16783, 1.479, 27.258171], [15.287145, 0.0, 18.619859], [13.868477, 0.0, 24.130521], [9.224507, 1.479, 18.618457], [7.827293, 1.479, 24.140068], [12.330263, 0.0, 15.103742], [10.901398, 0.0, 20.615242], [9.510642, 0.0, 26.145552], [6.310314, 1.479, 15.134058], [4.938976, 1.479, 20.647102], [15.505791, 1.479, 26.120547], [6.429936, 0.0, 17.998492], [5.028897, 0.0, 23.511936], [12.415586, 1.479, 17.990096], [11.010936, 1.479, 23.5074], [9.155523, 0.0, 15.732972], [7.767165, 0.0, 21.262509], [6.371416, 0.0, 26.788137], [3.186799, 1.479, 15.74159], [13.759142, 1.479, 21.252171], [12.371197, 1.479, 26.789742]]}}, "run_times": ["r²SCAN relaxation of a strained layer in the DFT code, 2 runs (20 atoms): 17 to 23 s each on 16 vCPUs (AMD EPYC).", "r²SCAN bands and permittivity of a strained layer in the DFT code, 2 runs (20 atoms): 89 to 111 s each on 16 vCPUs (AMD EPYC, Intel Xeon).", "r²SCAN, HSE06, dielectric-dependent hybrid and spin–orbit levels of a strained layer in the DFT code, 2 runs (20 atoms): 55 to 95 s each on 16 vCPUs (AMD EPYC, Intel Xeon).", "r²SCAN relaxation of the superlattice (100 atoms): 139 s on 16 vCPUs (Intel Xeon)."]}